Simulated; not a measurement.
{"formula": "Ti3Ni2Cu3", "space_group": "P-62m", "property": "relaxed structure and formation energy", "method": {"name": "r²SCAN", "program": "dft", "known_error": "On alloys and other crystals with few anions or none in our tests, it missed measured formation enthalpies by 0.05 eV per atom and volumes by 1.5% on average. Its competing phases and elements may have used any of our builds. Put on one zero, their energies agreed within 0.13 meV per atom in nine of ten, but about one magnetic run in fifty ended in another state."}, "notes": ["A learned potential took the relaxation's first steps, and DFT finished it. No distortion of lower symmetry was looked for, except any that an order of spins or orbitals brings, so the crystal may be unstable against one.", "The hull is built from a list of measured and predicted phases of these elements, in the same method. Most of those were relaxed by a learned potential and then loosely by DFT, which in a few left the potential's cell as it was.", "In our tests the cohesive energies of 22 transition metals missed by 0.4 eV per atom on average, and a compound carries its elements' errors in proportion.", "The states at the Fermi level are averaged over about 0.1 eV.", "The formation energy is relative to ω-Ti (lower in r²SCAN than its usual form), ferromagnetic fcc Ni and fcc Cu.", "Our list of phases has no other structure of this formula, so none was compared."], "values": {"formation_energy_eV_per_atom": -0.208, "energy_above_hull_meV_per_atom": 60, "cohesive_energy_eV_per_atom": 4.59, "band_gap_eV": 0.0, "states_at_fermi_level_per_eV_per_atom": 0.52, "unenhanced_sommerfeld_coefficient_mJ_per_K2_per_mol_of_atoms": 1.23, "density_g_per_cm3": 6.97, "volume_Å3_per_atom": 13.45, "magnetic_order": "none", "dimensions_of_bonding": 3, "is_polar": false, "nearest_neighbours_Å": {"Ti–Ni": 2.45, "Ni–Cu": 2.55}, "neighbours": {"Ti": "4 Ni at 2.45 Å, 6 Cu at 2.75 Å and 2 Ti at 2.98 Å", "Ni": "6 Ti at 2.45 Å and 3 Cu at 2.55 Å", "Cu": "2 Ni at 2.55 Å, 4 Cu (2 at 2.58 and 2 at 2.98 Å) and 6 Ti at 2.75 Å"}, "shortest_distances_of_other_pairs_Å": {"Ni–Ni": 2.98}, "lowest_mixture_of_other_formulas": [{"formula": "TiNiCu", "space_group": "I4mm", "share_of_atoms": 0.75, "formation_energy_eV_per_atom": -0.309, "structure_is_from": "the Materials Project"}, {"formula": "TiCu", "space_group": "P4/nmm", "share_of_atoms": 0.25, "formation_energy_eV_per_atom": -0.143, "structure_is_from": "the Materials Project"}], "energy_above_that_mixture_meV_per_atom": 60}, "structure": {"cell": {"a": 6.454, "c": 2.981}, "sites": [["Ti", "3f", 0.4122, 0, 0], ["Ni", "2d", "1/3", "2/3", 0.5], ["Cu", "3g", 0.7695, 0, 0.5]], "relaxed_in": "r²SCAN", "before_relaxation": {"source": "a calculated one from the Alexandria database", "space_group": "P-62m", "cell": {"a": 6.491, "c": 3.033}, "sites": [["Ti", "3f", 0.4122, 0, 0], ["Ni", "2d", "1/3", "2/3", 0.5], ["Cu", "3g", 0.769, 0, 0.5]]}}, "notes_on_the_results": {"notes": ["No lower state came from starting with parallel or opposed spins."]}, "run_times": {"relaxation_and_ground_state": ["The learned potential PET-OMat, first guess at the structure, which DFT may not use (8 atoms): 10 s on 4 vCPUs (AMD EPYC).", "r²SCAN single point, 8 runs: from 15 s (8 atoms, 432 k-points, light settings) to 43 s (16 atoms, 6×6×6 k-mesh, spin-polarised, light settings) on 4 vCPUs (AMD EPYC), summing to 3.0 min.", "r²SCAN single point, 3 runs (16 atoms, 216 k-points, spin-polarised, light settings): 21 to 29 s each on 16 vCPUs (AMD EPYC), summing to 78 s.", "r²SCAN relaxation (8 atoms, 468 k-points, 5 steps): 18 s on 4 vCPUs (AMD EPYC).", "r²SCAN relaxation (8 atoms, 1,088 k-points, 5 steps): 14 s on 16 vCPUs (AMD EPYC).", "r²SCAN single point with band energies (8 atoms, 468 k-points, bands at 176 k-points): 22 s on 4 vCPUs (AMD EPYC).", "Together these used 40 vCPU-minutes."]}}